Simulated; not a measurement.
{"formula": "W3Si", "space_group": "Pm-3n", "property": "phonon-limited electrical resistivity", "method": {"name": "Harmonic phonons and their coupling to the electrons by linear response in r²SCAN, without spin–orbit coupling, and then the Boltzmann equation, whose result our own script scales to the converged plasma energy", "program": "dft", "known_error": "In our tests it gave 0.35 to 1.6 times the measured resistivities of 37 compounds, and typically 0.85 times."}, "notes": ["The mesh of phonons stands for a supercell 15 Å wide. The electrons' smearing of 0.4 eV, with which the phonons were calculated, can hide a weak charge-density wave. For the sums over the Fermi surface, the phonons and their coupling were interpolated onto a much denser mesh.", "The wire is a square one along an edge of the cubic cell, whose walls scatter every electron diffusely. Wires in other directions may differ: in our two tests on cubic metals, they gave up to 7% more in NiAl, and about twice as much in ReO₃.", "Spin–orbit coupling is left out, which may matter with W.", "In our tests on 20 superconductors, λ in r²SCAN was typically 1.5 times the value inferred from experiment."], "caution": "Some of these results are doubtful; see the notes after them.", "values": {"resistivity_300K_microohm_cm": 14, "resistivity_rise_300K_percent_per_K": 0.37, "resistivity_77K_microohm_cm": 2.1, "resistivity_of_8nm_wire_along_best_of_three_axes_300K_microohm_cm": 28, "current_weighted_mean_free_path_300K_nm": 7.3, "drude_lifetime_300K_fs": 9.5, "electronic_thermal_conductivity_by_wiedemann_franz_300K_W_per_m_K": 52, "plasma_energy_eV": 6.0, "root_mean_square_fermi_speed_1e6_m_per_s": 0.74, "states_of_both_spins_at_fermi_level_per_eV_per_atom": 0.38, "electron_phonon_coupling_lambda": 0.46, "transport_electron_phonon_coupling": 0.45, "phonon_energy_below_which_half_of_the_transport_coupling_lies_meV": 17, "phonon_energy_below_which_half_of_the_resistivity_at_77K_lies_meV": 16}, "measured": ["Measured: resistivity 93 μΩ cm (293 K).", "Measured: resistivity 93 μΩ cm (cubic)."], "structure": {"cell": {"a": 4.914}, "sites": [["W", "6c", 0.25, 0, 0.5], ["Si", "2a", 0, 0, 0]], "relaxed_in": "r²SCAN", "starting_structure": "a calculated one from the Alexandria database"}, "ground_state": {"method": "r²SCAN", "program": "dft", "energy_above_hull_meV_per_atom": 64, "magnetic_order": "none"}, "notes_on_the_results": {"notes": ["In μΩ cm, the resistivity is 1207 times the transport coupling, λ_tr, over the square of the plasma energy in eV, times 0.95 for how fully 300 K excites the phonons, and times 0.99 for the rest: the current favours the states that scatter least, and the bands change within kT of the Fermi level. The rise with temperature and the value at 77 K are by Ziman's formula, which at 77 K lay 10 to 80% above the full Boltzmann equation in our tests.", "The mean free path isn't scaled to the converged plasma energy, and its convergence with the mesh for the Fermi surface wasn't checked. With an eighth of the points on the mesh for the Fermi surface, the resistivity comes out 1% lower, and the wire's differs by 1%. The full mesh's density of states is within 3% of the converged one. The phonons' own mesh wasn't refined. The phonons were calculated directly at none of the wavevectors that would double the primitive cell, so an instability there could be missed.", "The remaining notes are on the crystal's structure and ground state.", "Learned potentials relaxed some other structures of this formula and put them higher, and DFT didn't calculate them, so one may still be lower."]}, "run_times": {"this_property": ["r²SCAN single point, 2 runs (8 atoms): 3 s (5×5×5 k-mesh) and 7 s (686 k-points) on 4 vCPUs (Intel Xeon 6975P-C).", "r²SCAN relaxation (8 atoms, 500 k-points, 2 steps): 4 s on 4 vCPUs (Intel Xeon 6975P-C).", "r²SCAN DFPT electron–phonon coupling with its ground state, Boltzmann resistivity and Eliashberg equations (8 atoms, 6×6×6 k-mesh, 3×3×3 q-mesh, 18×18×18 fine k- and q-mesh): 5.3 min on 16 vCPUs (AMD EPYC).", "Together these used 86 vCPU-minutes."]}}